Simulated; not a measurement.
{"formula": "Sr3Ag4In7", "space_group": "C2/m", "property": "relaxed structure and formation energy", "method": {"name": "r²SCAN", "program": "dft", "known_error": "On alloys and other crystals with few anions or none in our tests, it missed measured formation enthalpies by 0.05 eV per atom and volumes by 1.5% on average. Its competing phases and elements may have used any of our builds. Put on one zero, their energies agreed within 0.13 meV per atom in nine of ten, but about one magnetic run in fifty ended in another state."}, "notes": ["A learned potential took the relaxation's first steps, and DFT finished it. No distortion of lower symmetry was looked for, except any that an order of spins or orbitals brings, so the crystal may be unstable against one.", "The hull is built from a list of measured and predicted phases of these elements, in the same method. Most of those were relaxed by a learned potential and then loosely by DFT, which in a few left the potential's cell as it was.", "In our tests the cohesive energies of 22 transition metals missed by 0.4 eV per atom on average, and a compound carries its elements' errors in proportion.", "The states at the Fermi level are averaged over about 0.1 eV.", "A label such as Sr1 counts that element's sites, in the structure's order.", "The formation energy is relative to fcc Sr (ferromagnetic in r²SCAN, unlike the real metal; the moments lower that metal by about 8 meV per Sr atom), fcc Ag and tetragonal In.", "Our list of phases has no other structure of this formula, so none was compared."], "structure": {"cell": {"a": 17.43, "b": 4.725, "c": 10.601, "beta": 125.25}, "sites": [["Sr", "2a", 0, 0, 0], ["Sr", "4i", 0.307, 0, 0.3055], ["Ag", "4i", 0.1251, 0, 0.8432], ["Ag", "4i", 0.3389, 0, 0.7196], ["In", "2c", 0, 0, 0.5], ["In", "4i", 0.1519, 0, 0.4215], ["In", "4i", 0.324, 0, 0.9722], ["In", "4i", 0.4982, 0, 0.7104]], "relaxed_in": "r²SCAN", "before_relaxation": {"source": "a calculated one from the Alexandria database", "space_group": "C2/m", "cell": {"a": 17.658, "b": 4.711, "c": 10.885, "beta": 125.87}, "sites": [["Sr", "2a", 0, 0, 0], ["Sr", "4i", 0.3089, 0, 0.3052], ["Ag", "4i", 0.122, 0, 0.8375], ["Ag", "4i", 0.3396, 0, 0.7285], ["In", "2c", 0, 0, 0.5], ["In", "4i", 0.1559, 0, 0.4248], ["In", "4i", 0.3225, 0, 0.9744], ["In", "4i", 0.4953, 0, 0.7093]]}}, "values": {"formation_energy_eV_per_atom": -0.391, "energy_above_hull_meV_per_atom": 25, "cohesive_energy_eV_per_atom": 2.79, "band_gap_eV": 0.0, "states_at_fermi_level_per_eV_per_atom": 0.43, "unenhanced_sommerfeld_coefficient_mJ_per_K2_per_mol_of_atoms": 1.01, "density_g_per_cm3": 6.98, "volume_Å3_per_atom": 25.46, "magnetic_order": "none", "dimensions_of_bonding": 3, "is_polar": false, "nearest_neighbours_Å": {"Ag–In": 2.83, "Sr–Ag": 3.37}, "neighbours": {"Sr1": "6 Ag (2 at 3.42 and 4 at 3.56 Å) and 10 In (2 at 3.65, 4 at 3.75 and 4 at 3.86 Å)", "Sr2": "4 Ag (2 at 3.37 and 2 at 3.41 Å) and 10 In at 3.42 to 3.71 Å", "Ag1": "6 In at 2.86 to 2.98 Å and 3 Sr (2 at 3.41 and 1 at 3.42 Å)", "Ag2": "5 In at 2.83 to 2.95 Å and 4 Sr (2 at 3.37 and 2 at 3.56 Å)", "In1": "2 Ag at 2.97 Å, 6 In (2 at 3.20 and 4 at 3.26 Å) and 4 Sr at 3.62 Å [cuboctahedron]", "In2": "3 Ag (2 at 2.85 and 1 at 2.95 Å), 3 In (2 at 3.19 and 1 at 3.20 Å) and 4 Sr (2 at 3.48, 1 at 3.56 and 1 at 3.65 Å)", "In3": "4 Ag (1 at 2.84, 2 at 2.86 and 1 at 2.90 Å), 1 In at 2.98 Å and 5 Sr (2 at 3.42, 1 at 3.71 and 2 at 3.75 Å)", "In4": "3 Ag (1 at 2.83 and 2 at 2.98 Å), 5 In (1 at 2.98, 2 at 3.19 and 2 at 3.26 Å) and 4 Sr (1 at 3.49, 1 at 3.61 and 2 at 3.86 Å)"}, "lowest_mixture_of_other_formulas": [{"formula": "SrIn2", "space_group": "P6_3/mmc", "share_of_atoms": 0.536, "formation_energy_eV_per_atom": -0.621, "structure_is_from": "the Materials Project"}, {"formula": "Ag7In", "space_group": "Fm-3m", "share_of_atoms": 0.286, "formation_energy_eV_per_atom": -0.032, "structure_is_from": "Alexandria"}, {"formula": "SrAgIn3", "space_group": "I4mm", "share_of_atoms": 0.179, "formation_energy_eV_per_atom": -0.415, "structure_is_by_analogy": true}], "energy_above_that_mixture_meV_per_atom": 25}, "notes_on_the_results": {"notes": ["The relaxed crystal is itself among the listed phases, one from Alexandria.", "No moments survive from a start with parallel spins."]}, "run_times": {"relaxation_and_ground_state": ["The learned potential PET-MAD, first guess at the structure, which DFT may not use (14 atoms): 12 s on 4 vCPUs (Intel Xeon).", "r²SCAN single point, 2 runs (14 atoms): 24 s (36 k-points, spin-polarised) and 27 s (96 k-points, light settings) on 4 vCPUs (AMD EPYC).", "r²SCAN single point, 2 runs (14 atoms): 14 s (96 k-points, spin-polarised, light settings) and 20 s (288 k-points) on 16 vCPUs (AMD EPYC).", "r²SCAN relaxation, 2 runs (14 atoms): 19 s (120 k-points, 5 steps) and 33 s (288 k-points, 4 steps) on 16 vCPUs (AMD EPYC).", "r²SCAN single point with band energies (14 atoms, 135 k-points, bands at 218 k-points): 38 s on 16 vCPUs (AMD EPYC).", "Together these used 37 vCPU-minutes."]}}